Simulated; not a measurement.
{"formula": "Co2TiSn", "space_group": "Fm-3m", "property": "relaxed structure and ground state", "method": {"name": "revPBE+D3", "program": "dft", "in_general": "The crystal is relaxed with density functional theory in a plane-wave PAW code, using revPBE+D3, with spin. That is revPBE, a GGA functional, with the D3(BJ) correction for dispersion forces. DFT starts from a learned potential's guess (PET-MAD or PET-OMat) where that lies near the starting structure, and from the starting structure too where the guess goes far. A few collinear magnetic orders are tried wherever a moment survives, and the relaxation keeps the starting symmetry unless such an order lowers it. All this is at 0 K, for perfectly ordered crystals, without zero-point energy, spin–orbit coupling or a Hubbard U."}, "structure": {"cell": {"a": 5.988}, "sites": [["Co", "8c", 0.25, 0.25, 0.25], ["Ti", "4a", 0, 0, 0], ["Sn", "4b", 0.5, 0.5, 0.5]], "relaxed_in": "revPBE+D3", "starting_structure": "a measured one from the Crystallography Open Database", "before_relaxation": {"space_group": "Fm-3m", "cell": {"a": 6.076}, "sites": [["Co", "8c", 0.25, 0.25, 0.25], ["Ti", "4a", 0, 0, 0], ["Sn", "4b", 0.5, 0.5, 0.5]]}}, "values": {"volume_Å3_per_atom": 13.42, "density_g_per_cm3": 8.8, "formation_energy_eV_per_atom": -0.464, "band_gap_eV": 0.0, "magnetic_order": "ferromagnetic", "net_spin_moment_μB_per_formula_unit": 2.0, "largest_atomic_spin_moment_μB": 1.04}, "measured": ["Measured at an unlisted temperature: a = 6.076 Å (Journal of Magnetism and Magnetic Materials 30, 374, 1983; COD 1525529). The relaxed volume is 4.3% smaller."], "notes_on_the_results": {"notes": ["Relaxed Co₂TiSn: space group Fm-3m, 4 atoms in the primitive cell, 13.42 Å³ per atom, 8.80 g/cm³", "Neighbours: Co has 4 Ti at 2.59 Å, 4 Sn at 2.59 Å and 6 Co at 2.99 Å. Ti has 8 Co at 2.59 Å and 6 Sn at 2.99 Å. Sn has 8 Co at 2.59 Å and 6 Ti at 2.99 Å.", "Formation energy: −0.464 eV per atom, from ferromagnetic hcp Co (space group P6_3/mmc), ω-Ti (space group P6/mmm; revPBE+D3 puts this form 19 meV per atom lower than hcp Ti) and white Sn (space group I4_1/amd; revPBE+D3 puts this form 96 meV per atom lower than grey Sn).", "Magnetism: ferromagnetic, with a net moment of 2.00 μB per formula unit (μ₀M = 0.434 T). The moments within atomic spheres, whose radii are about 0.4 of each atom's shortest bond and so grow with it, are Co 1.04 μB.", "This is the lowest state found from eight collinear starts. On the structure relaxed from parallel spins, rougher runs with fewer k-points give the states these energies in meV per Co, by the share of Co–Co pairs that are opposed: parallel, 0; 1/6 at 2.99 Å, +40; half at 2.99 Å (0.8 μB on Co), +67; 1/3 at 2.99 Å, +75. With each relaxed and with the full k-points, the best other state of short period lies 62 meV per Co higher. An order that turns over less often, as with two layers up and two down, or unevenly, as with one spin in four, lies closer to parallel spins, at +37 meV per Co with the full k-points, but isn't counted as the best other state. The list leaves out further states, from +88 up.", "Band gap (revPBE+D3): none, so it is a metal. Its electrons could fill whole bands, but these overlap the next by at least 0.84 eV. The density of states at the Fermi level, averaged over about 0.1 eV, is 0.25 per eV per atom. Its spin polarisation is 100%, in favour of the majority spin. It is a half-metal: the minority spin has a gap of 0.51 eV, with the Fermi level 0.30 eV above the gap's lower edge."]}, "run_times": {"this_calculation": ["revPBE+D3 single point, 11 runs: from 3 s (4 atoms, 6×6×6 k-mesh, spin-polarised) to 30 s (16 atoms, 392 k-points, spin-polarised) on 4 vCPUs (AMD EPYC), summing to 92 s.", "revPBE+D3 relaxation, 3 runs (spin-polarised): from 5 s (4 atoms, 9×9×9 k-mesh, 5 steps) to 14 s (8 atoms, 392 k-points, 6 steps) on 4 vCPUs (AMD EPYC), summing to 29 s.", "revPBE+D3 relaxation (16 atoms, 196 k-points, spin-polarised, 7 steps): 36 s on 16 vCPUs (Intel Xeon).", "revPBE+D3 single point, 2 runs (4 atoms, 9×9×9 k-mesh, spin-polarised, light settings): 6 to 10 s each on 4 vCPUs (AMD EPYC).", "revPBE+D3 single point with band energies, 2 runs (4 atoms, 16×16×16 k-mesh, spin-polarised): 5 s (bands at 5 k-points) and 7 s (bands at 145 k-points) on 4 vCPUs (AMD EPYC).", "s-dftd3, D3 dispersion energies at several volumes (4 atoms): 1 s on 4 vCPUs (AMD EPYC).", "Together these used 20 vCPU-minutes."]}}